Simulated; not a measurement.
{"formula": "BaNd2CoO5", "space_group": "Immm", "property": "orbital make-up of the electronic states", "method": {"name": "r²SCAN+U (U = 2.3 eV on Co), with Löwdin's projections of the states", "program": "our DFT code", "known_error": "In our tests on eleven compounds of Cr to Ni, VASP's U, which acts on other orbitals than our DFT code's, gave the d states 1 to 9 points more of the valence edge, in one made the lowest empty state another band's, and moved the d states' centre up by up to 0.4 eV and the anion's p down by up to 0.6 in the five where those were compared, while another choice of orbitals often changes a share by 10 to 60% of itself."}, "notes": ["Our DFT code projects the states on free atoms' orbitals, made orthogonal by Löwdin's method, and our own script averages over energy, so counts and shares are approximate.", "A shell's centre is the mean energy of the middle 80% of its filled states, over all its element's atoms, and its marks are the means around their 10% and 90% points. Its count includes its share of the bonds, so a formally empty shell has one too.", "What a shell has below the lowest energy that is counted, as in the 2s bands of N, O and F, is left out, so its count can be short.", "Energies are from the valence-band top, and states are counted down to −12 eV, or −17 for Ba 5p. A shell may have gaps between its marks, so its centre is a mean and needn't be a level. Weight in a distant band can pull a mark far out, and the centre too.", "The U lowers the filled states of the shell that it acts on and raises the empty ones, so these figures depend on its size.", "The shares of the highest filled and the lowest empty state are means over any states that are degenerate with them. Those within 0.3 eV can differ, since a flatter band nearby can outweigh that state.", "The rest of the states lies in shells that aren't named, such as most elements' outer s, or in no orbital, as between the atoms. Most metals' empty p shells aren't projected on, so their neighbours' counts and shares take in part of that weight.", "The empty d shell of Ba is projected on for the shares, and not for the counts.", "The d shells of Ba and Nd are wide enough to take in part of the neighbours' states, so their weight in the filled states can be too high.", "These states are calculated without spin–orbit coupling, which would split Ba 5p.", "The remaining notes are on the crystal's structure and ground state.", "Nd is calculated as trivalent, with its 4f electrons held in the core, so their moment and levels are left out. Its PAW file is pslibrary's, regenerated with an added f projector that was set by agreement with VASP.", "In our tests on oxides, the gap in r²SCAN with a U missed measured ones by 0.5 eV on average, and was about as often too wide as too narrow.", "r²SCAN+U can choose the wrong magnetic order, or give one to a crystal that really has none."], "caution": "The crystal's structure or ground state is in some doubt; see the notes after the results.", "values": {"filled_shells": {"Ba 5p": {"electrons_per_atom": 5.9, "centre_eV": -12.35, "lower_mark_eV": -12.5, "upper_mark_eV": -12.0}, "Nd 5d": {"electrons_per_atom": 1.3, "centre_eV": -3.12, "lower_mark_eV": -4.5, "upper_mark_eV": -1.8}, "Co 3d": {"electrons_per_atom": 7.2, "centre_eV": -2.86, "lower_mark_eV": -5.2, "upper_mark_eV": -0.4}, "O 2p": {"electrons_per_atom": 5.0, "centre_eV": -2.56, "lower_mark_eV": -4.3, "upper_mark_eV": -1.2}}, "shares_within_0.3_eV_of_the_valence_band_top_percent": {"Co 3d": 56, "O 2p": 39, "Nd 5d": 2, "Ba 5d": 1, "the rest": 2}, "shares_within_0.3_eV_of_the_conduction_band_bottom_percent": {"Ba 5d": 47, "Nd 5d": 39, "O 2p": 10, "Co 3d": 1, "the rest": 3}, "shares_of_the_highest_filled_state_percent": {"Co 3d": 62, "O 2p": 34, "Nd 5d": 1, "the rest": 2}, "shares_of_the_lowest_empty_state_percent": {"Ba 5d": 56, "Nd 5d": 33, "O 2p": 7, "Co 3d": 1, "the rest": 3}}, "structure": {"cell": {"a": 3.818, "b": 5.963, "c": 11.87}, "sites": [["Ba", "2a", 0, 0, 0], ["Nd", "4j", 0.5, 0, 0.2971], ["Co", "2c", 0.5, 0.5, 0], ["O", "2d", 0.5, 0, 0.5], ["O", "8l", 0, 0.2428, 0.3543]], "relaxed_in": "r²SCAN+U (U = 2.3 eV on Co)", "starting_structure": "a measured one from the Crystallography Open Database"}, "ground_state": {"method": "r²SCAN+U", "program": "our DFT code", "energy_above_hull_meV_per_atom": 0, "magnetic_order_without_4f_moments": "antiferromagnetic"}, "notes_on_the_results": {"notes": ["The highest energy at which Ba 5p holds most of the states is −11.91 eV, and the next band begins 5.45 eV above that.", "The remaining notes are on the crystal's structure and ground state.", "The electrons with a U may settle in several states, and this is the lowest that a search found in this cell."]}, "run_times": {"this_property": ["Our DFT code, r²SCAN+U single point with density of states, 2 runs (18 atoms, 100 k-points, 968-point k-mesh for the density of states, spin-polarised): 92 s to 1.9 min each on 16 vCPUs (AMD EPYC).", "Of these, the runs added for the analysis of the shells (methods run: r²SCAN+U) used 25 vCPU-minutes.", "Of these, the runs added for the analysis of the band edges (methods run: r²SCAN+U) used 30 vCPU-minutes.", "A calculation may also rest on runs that weren't added for it."]}}